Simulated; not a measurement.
{"film": "amorphous In–Ga–Zn oxide (In:Ga:Zn = 1:4:1)", "defect": "one F in place of an O", "series": "F atoms in place of O in amorphous In–Ga–Zn oxide (In:Ga:Zn = 1:4:1), from site to site", "method": "Plane-wave PAW DFT in our DFT code, at the one k-point (¼, ¼, ¼) and at the film's own fixed lattice. r²SCAN found the structures, with the middle of a smooth cutoff at 330 eV in the searches and then at 540 eV. HSE06, DD-PBE0 and HISS are single points at those structures, at 510 eV. DD-PBE0 has 1/ε∞ = 0.294 of exact exchange, by the film's calculated ε∞, and HISS is a double range-separated hybrid. An even number of electrons was relaxed without spin, and then tested for a lower magnetic state in r²SCAN, but not in the hybrids. \"HSE06, relaxed\" is no single point, but has each structure converged again in HSE06. At each charge DFT relaxed starting structures about the site. Where a first round of those gave a form of the wanted sort, with an even number of electrons, a learned potential proposed more. The lowest form of that sort was taken, which needn't be the lowest in the cell. Where hops were searched, it then settled, step by step, into any lower minimum that it reaches with its charge kept, either over less than 0.2 eV or, if that minimum is no hop away, by a way no higher than its lowest hop. The film wasn't annealed about it. At +1 it's the ion F⁻ at the chosen O's site, or within 2.5 Å of it. At −1, r²SCAN searched for a form that traps two further electrons on metals, of which one lies within 4.2 Å of that site or of the ion. Where there is none, or the level (+1/−1) lies over the conduction edge, it's a shallow donor as far as this search shows, and any such trap is at most metastable. Its starts had the ion at or beside its site, so that form and level are for an ion that has had no time to diffuse away. Parting into a neutral vacancy and a distant ion is often lower, and is estimated apart, where both were calculated. That adds the vacancy's formation energy to that of the added ion that is its cell's lowest in r²SCAN, with no interaction or barrier. Charge 0 wasn't searched, since all three traps of one electron that we tested gave it to the band in a larger cell. A formation energy has the Fermi level at the same method's conduction edge, counts F from ½F₂ and O from ½O₂ at rest, and has Kumagai and Oba's correction for a charge's images. A level (q/q′) is the Fermi level at which those charges' lowest forms tie. Unless they say otherwise, levels are counted from the same method's conduction edge in the perfect cell, with its atoms at rest, so a positive one is in the band. The valence edge is that cell's highest filled level, and a level under it means that the holes would rather be in the band. Two charges' forms may lie at different places, and what is calculated from both then includes the energy of that move. The edges are from a 2×2×2 mesh through Γ. Electrons that spread over more than a quarter of the atoms are the band's, and give no value. Atoms' charges and spins, lengths and harmonic wavenumbers are r²SCAN's, the last with all but the defect's own atoms held. A free energy adds the ideal gases, those atoms' modes and an O₂'s spin states, less the chosen O's three modes for each O of the film that those atoms include or replace, and no other change in the film's vibrations or edges. To see whether the glass itself had relaxed, each of r²SCAN's forms was undone and relaxed, which can miss a gain. A form one hop away wasn't, and may include one. It's the end of a hop that was recorded, and others may end lower. In, Ga and Zn count as bonded to O, F or N within 2.65, 2.35 and 2.5 Å, and to Cl within 0.35 more. Two anions are bonded within 2.1 Å, or 2.3 with Cl. A metal's count of O leaves out an added O₂. Its bond to O is broken or made if it passes that length by 0.15 Å on both sides. Coordinates are in Å from the middle of the defect's anions, or from the O that has most of a lone hole, as are a form's distances to the chosen site and to other forms. The film's change leaves out any atom that is added or taken out, with its bonds.", "film's_making": "The film is modelled by 8 cubic, periodic and stoichiometric cells of 174 atoms, with no surface and no hydrogen of their own. A learned potential cooled each from a melt, at 10 K/ps from 1,900 to 700 K, at no pressure. r²SCAN relaxed the cells to zero pressure, though a cube keeps a shear stress of about 1 GPa, and aged them: it put a vacancy (neutral, and +2) or a proton at each O, or a hydride beside each metal atom, relaxed, undid that and relaxed again, and kept any form that was over 0.04 eV lower with no O–O or metal–metal bond. A wider search can still find lower ones. A sputtered or ALD film isn't made so, and its structure may differ.", "known_errors": "At 30 sites of ten such defects in three compositions, r²SCAN's search was repeated with up to twice the starts and other random shakes. Of their 55 forms, 51 kept their energy within 0.05 eV. The other four differed by 0.3 to 0.5 eV (20 to 35% of r²SCAN's mean gap), two each way, so a search can miss a lower form. The two that fell were among the five traps beside F or Cl, so the level (+1/−1) may well be too high, there by 0.15 eV. In cells four times as large, relaxed again in r²SCAN at the lower cutoff and with no new search, 55 formation energies moved by 0.13 eV, and 39 levels by 0.12 (root mean squares; both about 9% of that gap). Those of charged added O, of two holes and of two trapped electrons moved by up to 0.5. At the same structures, 16 r²SCAN levels differed in VASP by 0.04 eV, and 47 formation energies by 0.08 (root mean squares; 3 and 6% of that gap). From each method's conduction edge, 27 two-electron levels of added O, and of N, F or Cl in an O's place, lay on average 0.60 eV higher in r²SCAN than in the RPA with G₀W₀'s edge, and 0.42 higher in HSE06 (20 and 14% of G₀W₀'s gap). DD-PBE0's and HISS's differed from the RPA's by 2 and 4% of it (root mean squares).", "lab_check": "No energy or level of this defect in an amorphous film was compared with a measurement, so those and their trends with composition are unchecked. In crystals, the enthalpies of making ZnF₂ and GaF₃ from their metals' oxides and F₂, with O₂ given off, were compared with measured ones, at 298 K and with r²SCAN's harmonic modes. HSE06's were 2.5% off (0.05 eV for each F; a root mean square), within our bar of 0.2 eV, r²SCAN's and DD-PBE0's 3%, and HISS's 6%. In crystalline In₂O₃ and ZnO, r²SCAN's search found no form that traps further electrons. That agrees with measured films of In₂O₃ and (Mg,Zn)O, in which F is a shallow donor, though most of their F gives no carrier. HSE06's gap of amorphous InGaZnO₄ is 21% under measured ones, and DD-PBE0's and HISS's are 8 to 9% over.", "cell": {"atoms": "In12 Ga48 Zn12 O102", "side_Å": 12.89, "film's_density_g/cm³": 5.53}, "site": "cell 7, site 161 (InGaZn2), an O that was chosen at random, apart from its cell's others", "that_O_in_the_perfect_film": {"its_metals_(and_how_many_O_each_has)": "Zn at 1.96 Å (4 O), Zn at 1.98 Å (5 O), Ga at 2.02 Å (6 O), In at 2.17 Å (6 O)", "Bader_charge_e": -1.29, "electron's_potential_energy_over_the_mean_at_O_eV": 0.05, "atoms_within_3.5_Å_of_it_xyz": "O 0.00 0.00 0.00; Zn 0.76 1.60 0.83; Zn -1.60 0.97 -0.66; Ga -0.80 -1.31 1.31; In 1.32 -1.45 -0.92; O 0.93 -2.13 1.14; O -2.46 -0.19 0.80; O -1.54 0.23 -2.50; O -1.75 -2.44 -0.06; O -0.33 3.02 0.00; O 0.81 1.27 2.69; O 3.03 -0.19 -1.03; O 1.27 1.96 -2.33; O -1.36 -0.46 3.04; O 2.54 2.23 0.32"}, "cell's_gap_eV": {"r²SCAN": 1.79, "HSE06": 2.99, "DD-PBE0": 4.14, "HISS": 3.94, "HSE06, relaxed": 3.04}, "calculated_static_permittivity_in_the_correction": 11.9, "charges": [{"charge": "+1", "starting_structures": "24", "it_is": "a fluoride ion", "its_anions": [{"atom": "F", "its_metals_(and_how_many_O_each_has)": "Zn at 2.07 Å (4 O), Zn at 2.08 Å (3 O), In at 2.24 Å (5 O)", "Bader_charge_e": -0.8}], "from_the_chosen_site_Å": 0.6, "film's_change": {"furthest_move": "Zn by 0.66 Å", "move_over_0.5_Å": "1 Zn and 1 O", "bonds_broken": "1 In–O and 1 Ga–O", "bonds_made": "1 Zn–O"}, "atoms_within_3.5_Å_xyz": "F 0.00 0.00 0.00; Zn -1.88 0.79 -0.31; Zn 0.49 1.52 1.33; In 1.19 -1.81 -0.57; O 0.65 -2.15 1.44; O -2.45 -0.46 1.14; O -0.68 2.65 0.32; O -1.81 -0.10 -2.08; O 1.07 1.65 -1.99; Ga -1.10 -1.82 1.89; O 2.87 -0.49 -0.55; Ga 2.60 1.24 -1.00; O 2.28 1.94 0.74; O 1.17 -1.31 -2.66; O 0.48 0.86 3.06; In -0.15 0.29 -3.25; Ga 0.15 3.10 -1.33", "its_own_atoms'_wavenumbers_cm⁻¹": [357, 295, 215], "formation_energy_eV": {"r²SCAN": -0.82, "HSE06": -0.55, "DD-PBE0": -0.07, "HISS": -0.17}, "of_which_the_images'_correction_in_r²SCAN_eV": 0.11, "to_add_for_a_free_energy_eV": {"against": "1 bar of F₂ and 0.2 bar of O₂"}}, {"charge": "−1", "starting_structures": "42, of which 23 shared their charge with a band, or had no bond to hold it", "it_is": "a fluoride ion, with two electrons trapped near it", "its_anions": [{"atom": "F", "its_metals_(and_how_many_O_each_has)": "Zn at 2.02 Å (3 O), Zn at 2.05 Å (3 O), In at 2.35 Å (4 O)", "Bader_charge_e": -0.82}], "trapped_electrons": {"of_the_highest_filled_level": "Ga with 3 O has 21% (and gains 0.64 e), In with 4 O has 19% (and gains 0.53 e)", "closest_of_those_metals": "Ga–In at 2.74 Å, against 3.09 in the perfect film"}, "from_the_chosen_site_Å": 0.9, "film's_change": {"furthest_move": "O by 1.73 Å", "move_over_0.5_Å": "4 O, 2 Ga and 1 Zn", "bonds_broken": "2 In–O and 5 Ga–O", "bonds_made": "1 In–O, 2 Ga–O and 1 Zn–O"}, "atoms_within_3.5_Å_xyz": "F 0.00 0.00 0.00; Zn -2.00 0.26 -0.17; Zn 0.52 1.35 1.45; In 0.88 -2.17 -0.24; O -0.55 2.55 0.46; O 1.11 1.43 -1.96; O -1.84 -0.54 -1.95; Ga 2.58 0.90 -0.93; O 2.36 1.53 0.83; O -2.51 -0.94 1.23; Ga -0.35 -2.03 2.21; O 2.77 -0.94 -0.85; In -0.18 -0.02 -3.07; Ga 0.17 2.82 -1.24; O 1.00 -1.68 -2.46; O 0.45 0.66 3.15", "its_own_atoms'_wavenumbers_cm⁻¹": [337, 302, 223], "trapped_electrons'_Kohn–Sham_level_from_the_conduction_edge_eV": {"r²SCAN": -1.06, "HSE06": -1.76, "DD-PBE0": -2.78, "HISS": -2.37, "HSE06, relaxed": -1.82}, "formation_energy_eV": {"r²SCAN": 0.29, "HSE06": 0.01, "DD-PBE0": -0.5, "HISS": -0.47, "HSE06, relaxed": -0.03}, "of_which_the_images'_correction_in_r²SCAN_eV": 0.09, "to_add_for_a_free_energy_eV": {"against": "1 bar of F₂ and 0.2 bar of O₂"}}], "between_the_charges'_forms_in_r²SCAN_Å": {"+1 and −1": 0.4}, "levels_from_the_conduction_edge_eV": {"(+1/−1)": {"r²SCAN": 0.55, "HSE06": 0.28, "DD-PBE0": -0.21, "HISS": -0.15}}, "stablest_of_these_charges_at_the_conduction_edge,_before_any_hop": {"r²SCAN": "+1", "HSE06": "+1", "DD-PBE0": "−1", "HISS": "−1"}, "those_methods_agree_on_it": false, "formation_energy_of_this_site's_bare_vacancy,_before_any_settling_elsewhere,_by_charge_eV": {"+2": {"r²SCAN": 3.85, "HSE06": 4.17, "DD-PBE0": 5.26, "HISS": 5.44, "HSE06, relaxed": 4.22}, "0": {"r²SCAN": 4.0, "HSE06": 3.82, "DD-PBE0": 3.93, "HISS": 4.32, "HSE06, relaxed": 3.8}}, "energy_of_filling_it_from_½F₂,_with_electrons_at_the_conduction_edge_eV": {"from charge 0 to +1": {"r²SCAN": -4.82, "HSE06": -4.37, "DD-PBE0": -4.01, "HISS": -4.49}, "from charge +2 to +1": {"r²SCAN": -4.67, "HSE06": -4.72, "DD-PBE0": -5.33, "HISS": -5.61}}, "if_it_parts_into_that_vacancy_and_a_distant_ion": {"added_ions_compared_in_this_cell": 2, "formation_energy_of_the_lowest_at_−1_eV": {"r²SCAN": -3.78, "HSE06": -3.78, "DD-PBE0": -4.34, "HISS": -4.47, "HSE06, relaxed": -3.81}, "its_sum_with_the_neutral_vacancy's_eV": {"r²SCAN": 0.22, "HSE06": 0.04, "DD-PBE0": -0.41, "HISS": -0.15, "HSE06, relaxed": 0.0}, "that_sum_over_the_searched_form_at_−1_eV": {"r²SCAN": -0.07, "HSE06": 0.03, "DD-PBE0": 0.08, "HISS": 0.32, "HSE06, relaxed": 0.03}, "level_(+1/−1)_with_that_sum,_from_the_conduction_edge_eV": {"r²SCAN": 0.52, "HSE06": 0.29, "DD-PBE0": -0.17, "HISS": 0.01}}, "notes": ["At charge +1, relaxing in HSE06 led to another structure, with a move of 0.6 Å, so that has no value.", "In r²SCAN and HSE06 it's a shallow donor here, unless the ion can leave its site behind, and this form at −1 is at most metastable."], "note_on_the_runs": "A run of rough relaxations has up to four, with the time of all and the steps of the longest.", "run_times": ["rough r²SCAN relaxations of a search, in our DFT code, 29 runs (174 atoms): 84 to 4,385 s each on 4 vCPUs (AMD EPYC, Intel Xeon).", "relaxations with a learned potential, and not DFT (174 atoms): 6 s on one shared H100.", "r²SCAN relaxation and single point, in our DFT code, 3 runs (174 atoms): 177 to 520 s each on 8 vCPUs (Intel Xeon).", "single points in HSE06, DD-PBE0, HISS, with the search for lower states, in our DFT code, 2 runs (174 atoms): 39 to 40 s each on one H100.", "HSE06 relaxation and single point, in our DFT code, 2 runs (174 atoms): 24 to 25 s each on one H100.", "r²SCAN force constants by finite differences, in our DFT code, 3 runs (174 atoms): 198 to 607 s each on 8 vCPUs (AMD EPYC, Intel Xeon).", "the molecule F₂ in each method, with its modes, in our DFT code (2 atoms): 341 s on 8 vCPUs (Intel Xeon).", "the molecule O₂ in each method, in our DFT code (2 atoms): 68 s on one H200.", "rough r²SCAN relaxations of a search, in our DFT code (174 atoms): 8 s on one H200.", "r²SCAN relaxation and single point, in our DFT code (174 atoms): 13 s on one H200.", "single points in HSE06, DD-PBE0, HISS, with the search for lower states, in our DFT code (174 atoms): 37 s on one H200.", "HSE06 relaxation and single point, in our DFT code (174 atoms): 23 s on one H200.", "single points in r²SCAN, HSE06, DD-PBE0, HISS, with the search for lower states, in our DFT code (174 atoms): 114 s on one H200.", "single points in HSE06, with the search for lower states, in our DFT code (174 atoms): 35 s on one H200."]}